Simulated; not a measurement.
{"formula": "ZnS", "space_group": "P3m1", "property": "electric field gradients and quadrupole couplings", "method": {"name": "r²SCAN", "program": "dft", "known_error": "In our tests on 74 crystals, 83 quadrupole couplings of various elements lay typically 10% from the measured ones, and within 25% four times in five, though small ones can be far off."}, "notes": ["The gradients are for atoms at rest. Vzz is the tensor's principal value of largest size. A coupling is the size of eQVzz/h, for the isotope's tabulated quadrupole moment Q (Stone, IAEA, INDC(NDS)-0833, 2021). A site's number counts its element's sites in the structure's order.", "The remaining notes are on the crystal's structure and ground state.", "The gap in r²SCAN is typically 20 to 30% too narrow, by our tests."], "structure": {"cell": {"a": 3.81, "c": 62.288}, "sites": [["Zn", "1a", 0, 0, 0], ["Zn", "1a", 0, 0, 0.1001], ["Zn", "1a", 0, 0, 0.2001], ["Zn", "1a", 0, 0, 0.3002], ["Zn", "1a", 0, 0, 0.5001], ["Zn", "1a", 0, 0, 0.6501], ["Zn", "1a", 0, 0, 0.8], ["Zn", "1b", "1/3", "2/3", 0.1501], ["Zn", "1b", "1/3", "2/3", 0.3501], ["Zn", "1b", "1/3", "2/3", 0.4502], ["Zn", "1b", "1/3", "2/3", 0.6001], ["Zn", "1b", "1/3", "2/3", 0.7001], ["Zn", "1b", "1/3", "2/3", 0.85], ["Zn", "1b", "1/3", "2/3", 0.9501], ["Zn", "1c", "2/3", "1/3", 0.05], ["Zn", "1c", "2/3", "1/3", 0.2501], ["Zn", "1c", "2/3", "1/3", 0.4002], ["Zn", "1c", "2/3", "1/3", 0.5501], ["Zn", "1c", "2/3", "1/3", 0.7501], ["Zn", "1c", "2/3", "1/3", 0.9], ["S", "1a", 0, 0, 0.0375], ["S", "1a", 0, 0, 0.1375], ["S", "1a", 0, 0, 0.2376], ["S", "1a", 0, 0, 0.3376], ["S", "1a", 0, 0, 0.5376], ["S", "1a", 0, 0, 0.6876], ["S", "1a", 0, 0, 0.8375], ["S", "1b", "1/3", "2/3", 0.1876], ["S", "1b", "1/3", "2/3", 0.3876], ["S", "1b", "1/3", "2/3", 0.4876], ["S", "1b", "1/3", "2/3", 0.6375], ["S", "1b", "1/3", "2/3", 0.7376], ["S", "1b", "1/3", "2/3", 0.8875], ["S", "1b", "1/3", "2/3", 0.9875], ["S", "1c", "2/3", "1/3", 0.0876], ["S", "1c", "2/3", "1/3", 0.2877], ["S", "1c", "2/3", "1/3", 0.4377], ["S", "1c", "2/3", "1/3", 0.5876], ["S", "1c", "2/3", "1/3", 0.7875], ["S", "1c", "2/3", "1/3", 0.9375]], "relaxed_in": "r²SCAN", "starting_structure": "a calculated one from the Materials Project"}, "values": {"sites": {"Zn1": {"Vzz_1e21_V_per_m2": 0.033, "asymmetry": 0.0, "Vzz_axis": "along c (towards a neighbouring S)", "isotope": "67Zn", "quadrupole_coupling_size_MHz": 0.097, "highest_NQR_line_MHz": 0.029}, "Zn2": {"Vzz_1e21_V_per_m2": 0.063, "asymmetry": 0.0, "Vzz_axis": "along c (towards a neighbouring S)", "isotope": "67Zn", "quadrupole_coupling_size_MHz": 0.186, "highest_NQR_line_MHz": 0.056}, "Zn3": {"Vzz_1e21_V_per_m2": 0.063, "asymmetry": 0.0, "Vzz_axis": "along c (towards a neighbouring S)", "isotope": "67Zn", "quadrupole_coupling_size_MHz": 0.185, "highest_NQR_line_MHz": 0.055}, "Zn4": {"Vzz_1e21_V_per_m2": 0.047, "asymmetry": 0.0, "Vzz_axis": "along c (towards a neighbouring S)", "isotope": "67Zn", "quadrupole_coupling_size_MHz": 0.138, "highest_NQR_line_MHz": 0.042}, "Zn5": {"Vzz_1e21_V_per_m2": 0.017, "asymmetry": 0.0, "Vzz_axis": "along c (towards a neighbouring S)", "isotope": "67Zn", "quadrupole_coupling_size_MHz": 0.05, "highest_NQR_line_MHz": 0.015}, "Zn6": {"Vzz_1e21_V_per_m2": -0.07, "asymmetry": 0.0, "Vzz_axis": "along c (towards a neighbouring S)", "isotope": "67Zn", "quadrupole_coupling_size_MHz": 0.208, "highest_NQR_line_MHz": 0.062}, "Zn7": {"Vzz_1e21_V_per_m2": 0.013, "asymmetry": 0.0, "Vzz_axis": "along c (towards a neighbouring S)", "isotope": "67Zn", "quadrupole_coupling_size_MHz": 0.04, "highest_NQR_line_MHz": 0.012}, "Zn8": {"Vzz_1e21_V_per_m2": -0.07, "asymmetry": 0.0, "Vzz_axis": "along c (towards a neighbouring S)", "isotope": "67Zn", "quadrupole_coupling_size_MHz": 0.207, "highest_NQR_line_MHz": 0.062}, "Zn9": {"Vzz_1e21_V_per_m2": 0.033, "asymmetry": 0.0, "Vzz_axis": "along c (towards a neighbouring S)", "isotope": "67Zn", "quadrupole_coupling_size_MHz": 0.099, "highest_NQR_line_MHz": 0.03}, "Zn10": {"Vzz_1e21_V_per_m2": 0.047, "asymmetry": 0.0, "Vzz_axis": "along c (towards a neighbouring S)", "isotope": "67Zn", "quadrupole_coupling_size_MHz": 0.139, "highest_NQR_line_MHz": 0.042}, "Zn11": {"Vzz_1e21_V_per_m2": 0.032, "asymmetry": 0.0, "Vzz_axis": "along c (towards a neighbouring S)", "isotope": "67Zn", "quadrupole_coupling_size_MHz": 0.093, "highest_NQR_line_MHz": 0.028}, "Zn12": {"Vzz_1e21_V_per_m2": 0.046, "asymmetry": 0.0, "Vzz_axis": "along c (towards a neighbouring S)", "isotope": "67Zn", "quadrupole_coupling_size_MHz": 0.135, "highest_NQR_line_MHz": 0.041}, "Zn13": {"Vzz_1e21_V_per_m2": 0.031, "asymmetry": 0.0, "Vzz_axis": "along c (towards a neighbouring S)", "isotope": "67Zn", "quadrupole_coupling_size_MHz": 0.092, "highest_NQR_line_MHz": 0.028}, "Zn14": {"Vzz_1e21_V_per_m2": 0.045, "asymmetry": 0.0, "Vzz_axis": "along c (towards a neighbouring S)", "isotope": "67Zn", "quadrupole_coupling_size_MHz": 0.132, "highest_NQR_line_MHz": 0.04}, "Zn15": {"Vzz_1e21_V_per_m2": -0.071, "asymmetry": 0.0, "Vzz_axis": "along c (towards a neighbouring S)", "isotope": "67Zn", "quadrupole_coupling_size_MHz": 0.21, "highest_NQR_line_MHz": 0.063}, "Zn16": {"Vzz_1e21_V_per_m2": -0.069, "asymmetry": 0.0, "Vzz_axis": "along c (towards a neighbouring S)", "isotope": "67Zn", "quadrupole_coupling_size_MHz": 0.203, "highest_NQR_line_MHz": 0.061}, "Zn17": {"Vzz_1e21_V_per_m2": -0.069, "asymmetry": 0.0, "Vzz_axis": "along c (towards a neighbouring S)", "isotope": "67Zn", "quadrupole_coupling_size_MHz": 0.205, "highest_NQR_line_MHz": 0.061}, "Zn18": {"Vzz_1e21_V_per_m2": 0.015, "asymmetry": 0.0, "Vzz_axis": "along c (towards a neighbouring S)", "isotope": "67Zn", "quadrupole_coupling_size_MHz": 0.044, "highest_NQR_line_MHz": 0.013}, "Zn19": {"Vzz_1e21_V_per_m2": 0.016, "asymmetry": 0.0, "Vzz_axis": "along c (towards a neighbouring S)", "isotope": "67Zn", "quadrupole_coupling_size_MHz": 0.047, "highest_NQR_line_MHz": 0.014}, "Zn20": {"Vzz_1e21_V_per_m2": -0.07, "asymmetry": 0.0, "Vzz_axis": "along c (towards a neighbouring S)", "isotope": "67Zn", "quadrupole_coupling_size_MHz": 0.207, "highest_NQR_line_MHz": 0.062}, "S1": {"Vzz_1e21_V_per_m2": 0.079, "asymmetry": 0.0, "isotope": "33S", "quadrupole_coupling_size_MHz": 0.133, "highest_NQR_line_MHz": 0.066}, "S2": {"Vzz_1e21_V_per_m2": 0.088, "asymmetry": 0.0, "isotope": "33S", "quadrupole_coupling_size_MHz": 0.148, "highest_NQR_line_MHz": 0.074}, "S3": {"Vzz_1e21_V_per_m2": 0.09, "asymmetry": 0.0, "isotope": "33S", "quadrupole_coupling_size_MHz": 0.151, "highest_NQR_line_MHz": 0.075}, "S4": {"Vzz_1e21_V_per_m2": 0.018, "asymmetry": 0.0, "isotope": "33S", "quadrupole_coupling_size_MHz": 0.031, "highest_NQR_line_MHz": 0.015}, "S5": {"Vzz_1e21_V_per_m2": 0.01, "asymmetry": 0.0, "isotope": "33S", "quadrupole_coupling_size_MHz": 0.016, "highest_NQR_line_MHz": 0.008}, "S6": {"Vzz_1e21_V_per_m2": 0.2, "asymmetry": 0.0, "isotope": "33S", "quadrupole_coupling_size_MHz": 0.342, "highest_NQR_line_MHz": 0.171}, "S7": {"Vzz_1e21_V_per_m2": 0.006, "asymmetry": 0.0, "isotope": "33S", "quadrupole_coupling_size_MHz": 0.011, "highest_NQR_line_MHz": 0.005}, "S8": {"Vzz_1e21_V_per_m2": 0.21, "asymmetry": 0.0, "isotope": "33S", "quadrupole_coupling_size_MHz": 0.344, "highest_NQR_line_MHz": 0.172}, "S9": {"Vzz_1e21_V_per_m2": 0.084, "asymmetry": 0.0, "isotope": "33S", "quadrupole_coupling_size_MHz": 0.141, "highest_NQR_line_MHz": 0.07}, "S10": {"Vzz_1e21_V_per_m2": 0.018, "asymmetry": 0.0, "isotope": "33S", "quadrupole_coupling_size_MHz": 0.03, "highest_NQR_line_MHz": 0.015}, "S11": {"Vzz_1e21_V_per_m2": 0.083, "asymmetry": 0.0, "isotope": "33S", "quadrupole_coupling_size_MHz": 0.138, "highest_NQR_line_MHz": 0.069}, "S12": {"Vzz_1e21_V_per_m2": 0.016, "asymmetry": 0.0, "isotope": "33S", "quadrupole_coupling_size_MHz": 0.026, "highest_NQR_line_MHz": 0.013}, "S13": {"Vzz_1e21_V_per_m2": 0.08, "asymmetry": 0.0, "isotope": "33S", "quadrupole_coupling_size_MHz": 0.133, "highest_NQR_line_MHz": 0.067}, "S14": {"Vzz_1e21_V_per_m2": 0.015, "asymmetry": 0.0, "isotope": "33S", "quadrupole_coupling_size_MHz": 0.025, "highest_NQR_line_MHz": 0.013}, "S15": {"Vzz_1e21_V_per_m2": 0.2, "asymmetry": 0.0, "isotope": "33S", "quadrupole_coupling_size_MHz": 0.34, "highest_NQR_line_MHz": 0.17}, "S16": {"Vzz_1e21_V_per_m2": 0.2, "asymmetry": 0.0, "isotope": "33S", "quadrupole_coupling_size_MHz": 0.343, "highest_NQR_line_MHz": 0.172}, "S17": {"Vzz_1e21_V_per_m2": 0.2, "asymmetry": 0.0, "isotope": "33S", "quadrupole_coupling_size_MHz": 0.343, "highest_NQR_line_MHz": 0.172}, "S18": {"Vzz_1e21_V_per_m2": 0.01, "asymmetry": 0.0, "isotope": "33S", "quadrupole_coupling_size_MHz": 0.016, "highest_NQR_line_MHz": 0.008}, "S19": {"Vzz_1e21_V_per_m2": 0.006, "asymmetry": 0.0, "isotope": "33S", "quadrupole_coupling_size_MHz": 0.01, "highest_NQR_line_MHz": 0.005}, "S20": {"Vzz_1e21_V_per_m2": 0.2, "asymmetry": 0.0, "isotope": "33S", "quadrupole_coupling_size_MHz": 0.339, "highest_NQR_line_MHz": 0.169}}}, "ground_state": {"method": "r²SCAN", "program": "dft", "energy_above_hull_meV_per_atom": 0, "magnetic_order": "none"}, "run_times": {"this_property": ["r²SCAN single point with electric field gradients (40 atoms, 100 k-points): 27 s on 16 vCPUs (AMD EPYC)."]}}